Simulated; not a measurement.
{"material": "amorphous As₄₄Sb₁₇Si₉Se₃₀", "nominal_atomic_percent": {"As": 44.0, "Sb": 17.0, "Se": 30.0, "Si": 9.0}, "how_its_cells_were_made": "A learned potential (a NEP) cooled 6 melts of about 100 atoms (starting temperature 1200 K) at 0.7 K/ps, under 0.3 GPa, and another, PET-MAD, annealed them. VASP, in r²SCAN+rVV10 without spin, then relaxed each glass's atoms and volume at 0 K. The melts were cooled under a load, which was chosen to bring six trial glasses near their measured densities. So fast a quench leaves more disorder than a real glass has, and the composition may really crystallise or unmix.", "cell": "Number 5 of 6. One cell's values scatter about the glass's.", "atoms_in_the_cell": {"As": 43, "Sb": 17, "Se": 29, "Si": 9}, "structure": {"method": "A learned potential's quench, last relaxed in r²SCAN+rVV10 by our DFT code.", "cubic_cell_side_angstrom": 13.891, "positions_angstrom": {"As": [[1.95, 5.14, 3.98], [2.41, 10.33, 2.15], [4.18, 1.53, 11.47], [0.59, 8.57, 2.48], [3.57, 13.47, 1.02], [9.15, 5.94, 0.79], [1.52, 9.7, 11.15], [13.86, 7.44, 6.07], [9.65, 12.08, 8.57], [3.45, 10.56, 12.37], [1.84, 1.34, 0.82], [9.74, 4.74, 8.15], [6.43, 8.28, 12.39], [2.47, 9.03, 9.01], [7.62, 11.75, 7.23], [1.84, 7.59, 4.43], [13.56, 2.89, 3.41], [6.9, 10.42, 11.18], [4.44, 10.47, 8.9], [2.06, 11.8, 0.16], [6.94, 2.79, 9.49], [13.84, 13.5, 1.36], [7.3, 4.48, 7.68], [13.26, 13.29, 8.43], [0.37, 4.85, 2.07], [0.57, 13.33, 3.75], [9.03, 6.12, 4.4], [12.0, 11.44, 1.37], [2.73, 12.16, 3.84], [10.21, 8.16, 1.0], [1.77, 1.61, 3.21], [4.42, 10.6, 6.44], [5.63, 2.13, 0.69], [7.26, 0.28, 7.6], [10.34, 4.85, 2.77], [12.43, 6.24, 3.11], [6.25, 0.19, 11.34], [4.93, 3.55, 12.71], [12.72, 5.33, 5.42], [3.11, 12.51, 9.42], [1.03, 6.2, 8.01], [4.46, 2.68, 9.3], [7.1, 4.14, 11.59]], "Sb": [[1.29, 6.84, 11.75], [12.98, 10.48, 3.62], [9.65, 9.36, 9.5], [13.33, 12.23, 10.93], [9.41, 6.48, 10.19], [6.69, 6.63, 9.14], [5.86, 4.47, 3.93], [11.95, 11.26, 7.33], [5.13, 8.14, 5.62], [11.9, 1.42, 1.88], [7.8, 9.24, 0.57], [5.97, 12.14, 13.16], [11.62, 8.33, 12.66], [10.32, 8.53, 4.06], [4.37, 0.38, 7.84], [1.8, 10.62, 5.97], [3.54, 6.49, 9.35]], "Se": [[12.24, 9.7, 9.49], [10.69, 8.26, 6.71], [7.21, 3.46, 1.93], [8.83, 2.78, 12.61], [12.34, 2.87, 13.65], [4.63, 9.33, 1.89], [3.05, 6.83, 13.69], [8.03, 9.87, 4.0], [6.71, 13.17, 3.91], [13.21, 10.2, 13.62], [11.18, 13.57, 11.85], [10.43, 12.76, 4.69], [12.03, 2.71, 10.07], [2.14, 0.73, 6.59], [12.39, 1.7, 5.88], [1.48, 3.97, 11.5], [8.23, 13.18, 0.28], [3.96, 6.11, 6.78], [9.71, 0.75, 8.03], [3.79, 4.87, 2.44], [0.9, 3.82, 7.74], [5.05, 2.22, 5.08], [8.85, 2.32, 4.86], [13.01, 6.23, 9.55], [0.82, 0.55, 11.64], [7.24, 8.16, 7.15], [13.13, 6.38, 13.33], [7.14, 6.95, 1.74], [9.22, 10.49, 11.88]], "Si": [[4.33, 8.7, 13.54], [10.4, 0.92, 5.82], [8.31, 11.92, 4.96], [13.85, 4.04, 9.87], [6.99, 1.06, 5.32], [7.35, 1.15, 13.2], [10.52, 6.02, 6.24], [1.49, 12.65, 7.63], [12.62, 1.42, 11.9]]}}, "density": {"method": "The volume that VASP's r²SCAN+rVV10 gave after the learned potential's quench.", "known_error": "It was about 4% under the measured density in 32 chalcogenide glasses and films.", "g_per_cm3": 4.85}, "thermal_conductivity": {"method": "Calculated by the harmonic theory of Allen and Feldman, in r²SCAN+rVV10 without spin, by our plane-wave PAW DFT code. That relaxed the cell's atoms again at its volume, to 0.003 eV/Å, and found its force constants by perturbation theory, at 300 eV and Γ. They were interpolated to 4×4×4 wavevectors. The long-ranged forces of the Born charges are left out in this cell, where the filled and empty levels at that k-point, which may be a defect's, lie within 0.5 eV, and the levels there are smeared by 0.05 eV. A mode's diffusivity sums its couplings to the others by the heat flux, and we gave that sum's delta function a Gaussian's standard deviation of 0.44 meV, which is four spacings of the lower half of the modes. The modes have Bose–Einstein statistics, and the structure is frozen at every temperature. Anharmonicity, the long free paths of sound waves, any electrons' heat and a film's interfaces are left out.", "known_error": "It usually reads low, and it failed its check on changes. For about 35 chalcogenide glasses and films at room temperature, it gave a median of about 0.75 of the measured value, and 0.6 to 1.15 for eight in ten. Most bulk selenides read about 0.7, as did Ge₂Sb₂Te₅, the best-measured film, while one laboratory's films and two Te-rich glasses mostly read high. It followed the changes among bulk Ge–Ga–Se glasses, but among like tellurides it did worse than assuming none. Other temperatures are unchecked, and many such glasses soften or crystallise below 600 K.", "at_300_k_w_per_m_k": 0.156, "along_x_y_and_z_at_300_k_w_per_m_k": [0.152, 0.17, 0.147], "by_temperature_w_per_m_k": {"100 K": 0.142, "150 K": 0.15, "200 K": 0.154, "250 K": 0.155, "300 K": 0.156, "400 K": 0.157, "500 K": 0.158, "600 K": 0.158}}, "run_times": ["r²SCAN+rVV10 relaxation, perturbation theory and Allen–Feldman sums in our DFT code (98 atoms): 724 s on 16 vCPUs (AMD EPYC)."]}